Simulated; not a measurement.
{"formula": "Cu2CdSnS4", "space_group": "I-42m", "property": "barrier to an ion's migration", "of": {"ion": "Cu", "charge": 1, "mechanism": "vacancy", "path": "the easiest that leads in all three directions"}, "method": {"name": "r²SCAN in a supercell, on paths from nudged elastic bands in the learned potential PET-MAD", "program": "The DFT code, with UPET 0.3.1 and ASE 3.30 for the paths", "known_error": ""}, "notes": ["The barrier is the least energy, above the lowest form of one isolated vacancy, at which the hops that were found join into one network in three directions. The energy to make the vacancy, its binding to other defects, and zero-point motion are left out.", "The potential's own figures, the neighbours at the saddle and the size corrections come from structures that the learned potential PET-MAD relaxed and DFT didn't. The potential was trained on r²SCAN, and has no notion of charge.", "Each energy has its own size correction, for the strain between the defect and its periodic copies, which the potential finds in a cell of 320 atoms.", "The search follows a limited number of forms and hops, and can miss a lower path.", "Fixed settings of the search for hops, unless a run says otherwise: BFGS relaxes the defect's forms to 0.015 eV/Å or for 150 steps, whichever comes first. Each hop is first relaxed halfway along, in up to 5 of the roomiest ways past the atoms in between. Only hops that may bear on a barrier, and a few more, get a band, by one of those ways. Another way gets one only if its middle lies below that band's top, so a lower way can be missed. A band starts with 5 to 9 images between its ends, and has springs of 1 eV/Å² and the improved tangent. FIRE moves it to 0.3 eV/Å or for 25 steps, and then, with its top image climbing and looser limits for the others, to 0.04 eV/Å or for 80 steps. A band that passes a resting place is split there. A top image that hasn't settled is then moved on its own, by BFGS. A hop is given up if its ends relax to other places, if over 0.12 eV/Å is left on its top image, or if an atom jumps over 2.2 Å between images. In a larger cell BFGS relaxes each form and saddle to 0.01 eV/Å or for 110 steps, with a saddle kept from moving along its unstable mode, or along its band if none is found. It counts as lost there if its fastest atom's distance to one of its 4 nearest neighbours changes by over 0.3 Å. Any band still running 120 minutes into the search is stopped, and so is any relaxation at 180 minutes.", "Fixed settings of the denser bands in PET-MAD: up to 12 hops that still have no saddle, and may decide the easiest path or the barrier that was asked for, get such bands from two starts, and keep the lower. Those have 7 to 35 images between their ends, whatever number the run has set, and springs of 5 eV/Å². FIRE moves them whole for up to 250 steps, and only then do their top images climb, by BFGS. They are given up 220 minutes into the search, and in this potential the search's other two limits on time are 180 minutes longer than usual.", "Fixed settings of DFT's correction of a hop: it takes up to 10 quasi-Newton steps, which start from the potential's force constants and move no atom over 0.2 Å. They end once the next is predicted to change the energy by under 0.02 eV, or 0.06 after the last that is allowed, and that change is added. A saddle whose first forces reach 0.15 eV/Å (rms) is also tested by a step off it, if any step is left.", "The values leave out spin–orbit coupling.", "The remaining notes are on the crystal's structure and ground state.", "r²SCAN puts Cu's and Ag's filled d levels too high, so such a compound's gap is typically 0.6 to 1.1 eV too narrow, and can close."], "values": {"barrier_in_all_three_directions_eV": 1.3, "hops_calculated_in_DFT": [{"between": "two Cu sites", "length_Å": 3.95, "direction": "along ⟨110⟩", "saddle_above_the_lowest_form_eV": 1.16}, {"between": "two Cu sites", "length_Å": 5.44, "direction": "along c", "saddle_above_the_lowest_form_eV": 1.3}], "neighbours_of_the_moving_ion": {"at_the_limiting_saddle": "2 S at 2.29 Å, 2 more S at 2.69 Å and 2 Cd at 2.88 Å", "nearest_other_atom_there": "Sn at 2.95 Å", "nearest_S_there_had_they_not_moved": "2.27 Å", "nearest_S_when_it_is_on_its_lattice_site": "4 at 2.31 Å"}, "size_correction_in_the_barrier_eV": -0.03, "by_the_learned_potential_alone": {"barrier_in_all_three_directions_eV": 1.3, "energies_along_the_limiting_hop_without_size_correction_eV": [0.0, 0.21, 0.62, 1.08, 1.32, 1.31, 1.33, 1.06, 0.59, 0.2, 0.0], "limiting_hop_bows_by_Å": 0.0}}, "structure": {"cell": {"a": 5.582, "c": 10.882}, "sites": [["Cu", "4d", 0, 0.5, 0.25], ["Cd", "2a", 0, 0, 0], ["Sn", "2b", 0, 0, 0.5], ["S", "8i", 0.2416, 0.2416, 0.3603]], "relaxed_in": "r²SCAN", "starting_structure": "a calculated one from the Materials Project"}, "ground_state": {"method": "r²SCAN", "program": "dft", "energy_above_hull_meV_per_atom": 6, "magnetic_order": "none"}, "notes_on_the_results": {"notes": ["The supercell has 64 atoms and repeats every 11.2 Å, with the crystal's lattice held. The vacancy is made by removing Cu⁺, against a uniform background charge, so no polaron goes with it. The crystal's gap is too narrow to tell whether the vacancy keeps that charge, or passes some of it to the bands.", "For the lowest vacancy, the limiting saddle and the other saddle, DFT's energy is that of a structure which the potential relaxed and DFT didn't, since DFT's forces on it were already small.", "On the potential's vacancy and saddle, r²SCAN found forces of 0.03 eV/Å (rms), for which the change from relaxing, under 0.02 eV, was only estimated.", "Of 3 candidate hops, the potential has a finished band for each. With no correction for the cell's size, it has the limiting hop's top at 1.33 eV. The lowest hop that this calculation left to the potential is one of 5.58 Å along a, with its top at 1.39 eV.", "The easiest path, which crosses the crystal in the ab plane, takes 1.16 eV, by a calculation that rests partly on structures which only the potential relaxed.", "In the supercell the potential has 1.18 eV for the saddle that limits its own easiest path, and on the same structures, with no atom moved, a second potential, PET-OMat, has 1.17 eV."]}, "run_times": {"this_property": ["The learned potential PET-MAD, relaxations and nudged elastic bands for a vacancy's hops, then single points of the smaller cell in PET-OMat (63 atoms, at least 3 paths, minima and saddles relaxed again with 319 atoms): 3.9 min on 16 vCPUs (AMD EPYC).", "The learned potential PET-MAD, finite-difference Hessian to precondition DFT's steps, 3 runs (63 atoms): 55 to 72 s each on 4 vCPUs (AMD EPYC), summing to 3.3 min.", "r²SCAN single point, 3 runs (63 atoms, 9 k-points, charged cell): 12 to 34 s each on 16 vCPUs, summing to 71 s.", "Together these used 94 vCPU-minutes."]}}